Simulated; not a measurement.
{"title": "A matched pair for the selective deposition of HfO₂: HfCp(NMe₂)₃, with OctSH as the inhibitor, on W(110) and on Si₃N₄", "precursor": "HfCp(NMe₂)₃ [(cyclopentadienyl)tris(dimethylamido)hafnium]", "inhibitor": "OctSH [1-octanethiol]", "co-reactant": "H₂O [water]", "series": ["Selective deposition: each precursor, after OctSH [1-octanethiol], on two surfaces. The first is bare W(110), and the second is amorphous Si₃N₄ with 4.3 NH₂ and 4.3 NH per nm²", "Selective deposition: HfCp(NMe₂)₃ [(cyclopentadienyl)tris(dimethylamido)hafnium], after each inhibitor, on two surfaces. The first is bare W(110), and the second is amorphous Si₃N₄ with 4.3 NH₂ and 4.3 NH per nm²"], "method": "Plane-wave PAW DFT, on periodic slabs. Learned potentials quenched any glass and proposed the poses and paths, and r²SCAN+rVV10 refined the lowest, so it gives the structures, bond lengths and charges. The other functionals' energies are single points on those structures, with hybrids only where the slab has a gap. A lower pose or path may exist, and only a few sorts of first reaction were searched. On a layer those were up to three sorts at what is left of the surface, and one attack on the inhibitor.", "known_errors": "Such calculations failed our test of whether they predict a measured selectivity. A kinetic rule, which we fixed beforehand, turned their energies into a call of growth on one surface, on the other, or with no selectivity. It was right for 22 of 50 published cases (44%), where always saying “no selectivity” is right for 25. Of the 25 selective cases it got 6 and had 3 backwards, and it called 9 of the other 25 selective. Where all the functionals agreed it was right for 19 of 38. On 24 further cases it got 11, as does that same guess. This tests the slabs, the energies and that rule together, and says nothing of any one energy's accuracy. The simpler comparisons of rates that are given here weren't tested themselves, and neither they nor the methods' agreement should be read as a forecast of whether or where a film grows. Each surface is one small, ideal patch, which is taken to stay as it is. A rate is that of the most reactive site that was found, however scarce, so a face with few such sites can seem as reactive as one with many. Steps, grain boundaries, dirt, later reactions, the precursor's decomposition in the gas and the growth of nuclei are left out, so a ratio of first steps' rates isn't a film's selectivity. This method's transition states missed our check against measurements: r²SCAN+rVV10 put 18 of 19, mostly of small molecules on silicon and metals, lower against the gas than experiments do, and was off by 0.38 eV on average (76% of their mean size, or 3.7 decades in a rate at 250 °C), and rev-vdW-DF2 by 0.30 eV (59%). A second check judged r²SCAN+rVV10's mean errors by pass marks that we fixed beforehand. Its measurements are mostly of small molecules, and its desorptions mostly of weakly bound ones, near 200 K. The 55 free-energy barriers to desorption from metals were 22% off, mostly too high, which passes, but is no better than guessing one value for all (rev-vdW-DF2 was 30% off, mostly too low, and misses). Without Au and Ag r²SCAN+rVV10's error is 32%, which would miss. The 31 on bare oxides and graphite were 18% off, which passes (rev-vdW-DF2 was 29% off, and misses). The 20 prefactors of desorption were 1.5 decades off, mostly too high, which only just passes, but is no better than guessing one value for all. The 16 free-energy barriers to a first reaction on metals were 26% off, mostly too low, which misses (rev-vdW-DF2 was 26% off, mostly too low, and misses). The 14 free-energy barriers to a layer's decomposition on metals were 51% off, mostly too high, which misses, and is no better than guessing one value for all (rev-vdW-DF2 was 50% off, and misses). The worst was four times too high, in a perfect layer that left its fragments no free site, and 3 more layers gave no value. The 10 chances that a precursor reacts at a collision were 4.2 decades off, too high in 8, which misses, and is no better than guessing one value for all (rev-vdW-DF2 was 4.0 decades off, too high in 8, and misses). About half of those references are our estimates from the dose that saturates a face, whereas the calculation is for its best site. The 12 chances that H₂ or CH₄ reacts at a collision with a metal were 1.6 decades off, too high in 12, which passes (rev-vdW-DF2 was 1.0 decades off, too high in 10, and passes). The 43 full layers' densities were 27% off, which misses. On metals the outcome was right for 42 of 43 molecules that react on heating, and 18 of 27 that leave whole, which misses. Another 5 of its slowest cases hadn't ended. No rate was checked for a precursor of Mo, Ru or Hf, on a native oxide, or for any precursor on a layer. The Si₃N₄ slab isn't in its lowest form. The values here count from the slab as it was prepared, unless they say otherwise.", "definitions": "Energies are electronic ones, in eV, with no zero-point term. A binding energy, a top and a reaction energy count from the surface and the molecule apart, and are negative where they lie lower. A reaction's top is its highest saddle, or what stands in for one, and its products may lie higher still. Its barrier is that top above the whole molecule's bound state, as it's given. No barrier was searched between that state and the gas or a path's start, so the desorption barrier is taken as the binding's size. A reaction's values are those of the site where its path was followed, and its product may lie lower at another. A table of the fastest reaction's rates takes each method's own fastest at each temperature. But on a layer each reaction's way in from the gas was followed too, and gives the top where it's the harder step. A layer's loss counts from the intact layer, with any co-reactant apart. It's that of one of the better-held molecules, so a weaker one may go sooner, and the last ones later. A method that has no value for it is given r²SCAN+rVV10's in the fates. Those and the uptakes are a freshly dosed layer's, before any co-reactant. A star marks what is bound to the surface, and ·H a molecule or ligand that has taken up a hydrogen.", "rates": {"about": "Rates are by transition-state theory, from each named method's energies on r²SCAN+rVV10's structures, with a value for each temperature. The spread is the range of the methods' logarithms. rev-vdW-DF2 and optB88-vdW are close kin, so their agreement shows little. Gases are ideal, with their translation, rigid rotation, symmetry number and spin. Calculated vibrations are r²SCAN+rVV10's harmonic ones, of the whole molecule and of the surface's light atoms that it engages. A small imaginary one counts as real, and any under 50 cm⁻¹ is raised to that. Estimated vibrations come from a rule of ours, which turns a gas's rigid motions into soft vibrations and is fitted to calculated ones, so their prefactors are only typical ones. On 919 calculated states, most of them outside that fit, it misses the free energy's thermal part by 12% on average (about 13-fold in a rate at 280 °C), and by far more with bulky ligands, so it's shifted to match a like calculated state where there is one. For a bulky precursor that is bonded or reacting on an insulator's layer, that shift instead comes from fits of ours to how tightly its structure is held, made on about 4,000 calculated states. With each face left out in turn, they miss those states' thermal part by 5% on average (about threefold in a rate at 250 °C). They're less sure in the most crowded states, and at a top that is no saddle. On a conductor's layer the same fits are used, and are less sure, since they were made on insulators. They're corrected there by half of their mean miss on the clean face, for that precursor or else for others. Every site is taken to cover 0.2 nm², to match the calculated one, to ignore its neighbours and to trap each molecule that strikes it while it's empty. Desorption follows from that by detailed balance. “At once” marks a constant over kT/h, about 10¹³ s⁻¹, where this theory fails and no spread is given. A reaction's rate is how fast an unreacted site is converted for good, if that were its only reaction. A product can fall back until its by-product leaves, or until a further step uses it up, which is assumed to take a second. Only the time that a site spends unreacted is counted, so a rate can exceed that step's. A layer's group that leaves as a molecule counts as lost only once it's in the gas. An H atom that splits off an arriving molecule on a metal is assumed not to return. The rate includes the wait for a molecule, so it can't exceed the collisions, and methods that all reach that limit may still differ on the barrier. Tunnelling, other conformers and a weakly bound molecule's free gliding are left out, so the spread isn't the whole error. These are single steps on an ideal face, and not rates of growth.", "celsius": [150, 250, 350], "pressures_Pa": {"precursor": 10, "inhibitor": 100, "co-reactant": 100}}, "surfaces": {"W(110)": {"is": "bare W(110)", "work_function_eV": {"r²SCAN+rVV10": 4.99}}, "Si₃N₄": {"is": "amorphous Si₃N₄ with 4.3 NH₂ and 4.3 NH per nm²", "note": "This is one patch of 1.2 nm² of one glass, whose sites differ from each other and from other patches'. Its top has tetrahedra that share an edge, which may be unusually reactive.", "slab's_band_edges_from_the_vacuum_eV": {"r²SCAN+rVV10": {"highest_filled": -4.53, "lowest_empty": -0.76}, "HSE06-D3(BJ)": {"highest_filled": -5.15, "lowest_empty": -0.75}}}}, "precursor_on_the_clean_surfaces": {"W(110)": {"doubts": ["Some of these results are doubtful; see the notes after them."], "whole_molecule": {"held_by": "3 bonds between its Hf and the face's W, 7 bonds between its C and the face's W and 2 bonds between its N and the face's W", "shortest_distances_Å": {"its Hf to the face's W": 2.91, "its C to the face's W": 2.22, "its N to the face's W": 2.3}, "its_most_stretched_bond": "Hf–C, by 90%", "bader_charge_of_the_bound_molecule_e": -1.34, "binding_energy_eV": {"r²SCAN+rVV10": -4.46, "rev-vdW-DF2": -3.85, "optB88-vdW": -3.6, "spread": "0.86 eV (19%)"}, "vibrations": "calculated", "desorption": {"log10_prefactor_per_second_at_250_C": 22.3, "log10_rate_constant_per_second": {"r²SCAN+rVV10": [-31.5, -21.2, -14.2], "rev-vdW-DF2": [-24.2, -15.3, -9.3], "optB88-vdW": [-21.2, -12.9, -7.2], "spread": [10.3, 8.3, 7.0]}}}, "fastest_reaction_by_r²SCAN+rVV10_at_250_C": {"equation": "HfCp(NMe₂)₃ → C₁₁H₂₂HfN₃* + H*, by C–H scission", "doubts": ["Its top is the highest structure on the lowest way through all that DFT's search calculated, and may be no true saddle.", "Some of these results are doubtful; see the notes after them."], "sort": "scission of one of its C–H bonds", "lengths_at_its_top_Å": {"C–H, parting": 1.48}, "bader_charge_of_the_gas's_atoms_at_its_end_e": -2.16, "vibrations": "calculated", "log10_prefactor_per_second_at_250_C": 12.9, "notes_on_the_results": {"doubts": ["An approximate top stands in for its transition state, so its rate is rough.", "On its path the molecule comes near its periodic image, so the values include that contact."]}}, "other_reactions": [{"equation": "HfCp(NMe₂)₃ → Hf(C₅H₅)(NMe₂)₂* + NMe₂*", "doubts": ["Some of these results are doubtful; see the notes after them."], "notes_on_the_results": {"doubts": ["On its path the molecule comes near its periodic image, so the values include that contact.", "Its reaction energy is that of a lower form of the product, to which no way was calculated."]}}, {"equation": "HfCp(NMe₂)₃ → Hf(NMe₂)₃* + C₅H₅*", "no_result": "DFT followed it, but its top, its product or its rate was unsound, so its values are left out. As calculated it wasn't clearly faster than those that are given, though it might be."}], "notes_on_the_results": {"doubts": ["The bound molecule comes within 2.2 Å of its periodic image, so its energy includes that contact.", "The bound molecule has a bond far longer than in the gas (Hf–C, by 90%), so it's only loosely called whole. Its binding, and the barriers that count from it, are those of a molecule that has already opened or partly come apart."]}}, "Si₃N₄": {"cell": "1.16 nm², 105 atoms before the gas, 1×1 k-points and 510 eV", "doubts": ["Some of these results are doubtful; see the notes after them."], "whole_molecule": {"held_by": "1 hydrogen bond between its N and the face's H", "shortest_distances_Å": {"its N to the face's H": 2.15}, "bader_charge_of_the_bound_molecule_e": 0.0, "binding_energy_eV": {"r²SCAN+rVV10": -1.09, "rev-vdW-DF2": -0.96, "optB88-vdW": -1.28, "HSE06-D3(BJ)": -1.22, "ωB97M-V": -1.21, "spread": "0.32 eV (29%)"}, "vibrations": "calculated", "desorption": {"log10_prefactor_per_second_at_250_C": 19.2, "log10_rate_constant_per_second": {"r²SCAN+rVV10": [7.5, 9.8, 11.3], "rev-vdW-DF2": [9.1, 11.1, 12.3], "optB88-vdW": [5.3, 8.0, 9.8], "HSE06-D3(BJ)": [6.1, 8.6, 10.3], "ωB97M-V": [6.1, 8.6, 10.3], "spread": [3.8, 3.1, 2.5]}}}, "fastest_reaction_by_r²SCAN+rVV10_at_250_C": {"equation": "N–H* + HfCp(NMe₂)₃ → N–Hf(C₅H₅)(NMe₂)₂* + HNMe₂", "sort": "exchange of its NMe₂ with the face's N–H", "lengths_at_its_top_Å": {"N–H, parting": 1.25, "H–N, forming": 1.35, "Hf–N, forming": 2.56}, "reaction_energy_with_the_by_product_in_the_gas_eV": {"r²SCAN+rVV10": -0.83, "rev-vdW-DF2": -0.72, "optB88-vdW": -0.96, "HSE06-D3(BJ)": -1.06, "ωB97M-V": -1.0, "spread": "0.34 eV (41%)"}, "desorption_barrier_of_the_by_product_eV": {"r²SCAN+rVV10": 0.34, "rev-vdW-DF2": 0.2, "optB88-vdW": 0.33, "HSE06-D3(BJ)": 0.26, "ωB97M-V": 0.4, "spread": "0.20 eV (59%)"}, "vibrations": "calculated", "log10_prefactor_per_second_at_250_C": 11.1}, "other_reactions": [{"equation": "N–H* + HfCp(NMe₂)₃ → N–Hf(NMe₂)₃* + CpH", "doubts": ["Some of these results are doubtful; see the notes after them."], "r²SCAN+rVV10": {"reaction_energy_with_the_by_product_in_the_gas_eV": -0.12}, "notes_on_the_results": {"doubts": ["On its path the molecule comes near its periodic image, so the values include that contact."]}}, {"equation": "HfCp(NMe₂)₃ → HfC₁₁H₂₃N₃*, with new covalent bonds", "no_result": "DFT followed it, but its top, its product or its rate was unsound, so its values are left out. As calculated it wasn't clearly faster than those that are given, though it might be."}], "notes_on_the_results": {"doubts": ["The search for poses also met a reacted state at about -1.5 eV in r²SCAN+rVV10, below the bound molecule and every product on the surface that is given. No path to it is given, so the molecule may be held more firmly than these values and rates suggest."]}}}, "inhibitor_on_the_clean_surfaces": {"W(110)": {"cell": "1.48 nm², 84 atoms before the gas, 3×3 k-points and 510 eV", "whole_molecule": {"held_by": "2 bonds between its S and the face's W", "shortest_distances_Å": {"its S to the face's W": 2.42}, "bader_charge_of_the_bound_molecule_e": -0.31, "binding_energy_eV": {"r²SCAN+rVV10": -2.61, "rev-vdW-DF2": -2.27, "optB88-vdW": -2.3, "spread": "0.34 eV (13%)"}, "vibrations": "calculated", "desorption": {"log10_prefactor_per_second_at_250_C": 20.2, "log10_rate_constant_per_second": {"r²SCAN+rVV10": [-10.8, -4.8, -0.8], "rev-vdW-DF2": [-6.7, -1.5, 1.9], "optB88-vdW": [-7.1, -1.8, 1.7], "spread": [4.1, 3.3, 2.7]}}}, "fastest_reaction_by_r²SCAN+rVV10_at_250_C": {"equation": "OctSH → C₈H₁₇S* + H*, by S–H scission", "doubts": ["Some of these results are doubtful; see the notes after them."], "sort": "scission of its S–H bond", "lengths_at_its_top_Å": {"S–H, parting": 1.43}, "bader_charge_of_the_gas's_atoms_at_its_end_e": -1.14, "vibrations": "calculated", "log10_prefactor_per_second_at_250_C": 12.7, "notes_on_the_results": {"doubts": ["On its path the molecule comes near its periodic image, so the values include that contact."]}}, "other_reactions": [{"equation": "OctSH → C₈H₁₇S* + H*", "doubts": ["Some of these results are doubtful; see the notes after them."], "notes_on_the_results": {"doubts": ["On its path the molecule comes near its periodic image, so the values include that contact.", "Its reaction energy is that of a lower form of the product, to which no way was calculated."]}}, {"equation": "OctSH → C₈H₁₇S* + H*, by C–H scission", "doubts": ["Some of these results are doubtful; see the notes after them."], "notes_on_the_results": {"doubts": ["On its path the molecule comes near its periodic image, so the values include that contact."]}}]}, "Si₃N₄": {"cell": "2.33 nm², 210 atoms before the gas, 1×1 k-points and 510 eV", "whole_molecule": {"held_by": "1 hydrogen bond between its H and the face's N and 1 hydrogen bond between its S and the face's H", "shortest_distances_Å": {"its H to the face's N": 2.0, "its S to the face's H": 2.45}, "bader_charge_of_the_bound_molecule_e": -0.05, "binding_energy_eV": {"r²SCAN+rVV10": -1.03, "rev-vdW-DF2": -0.96, "optB88-vdW": -1.23, "HSE06-D3(BJ)": -1.2, "ωB97M-V": -1.08, "spread": "0.27 eV (26%)"}, "vibrations": "calculated", "desorption": {"log10_prefactor_per_second_at_250_C": 19.3, "log10_rate_constant_per_second": {"r²SCAN+rVV10": [8.1, 10.2, 11.7], "rev-vdW-DF2": [9.0, 11.0, 12.3], "optB88-vdW": [5.8, 8.4, 10.1], "HSE06-D3(BJ)": [6.1, 8.7, 10.4], "ωB97M-V": [7.6, 9.8, 11.3], "spread": [3.2, 2.6, 2.2]}}}, "fastest_reaction_by_r²SCAN+rVV10_at_250_C": {"equation": "NH₂* + OctSH → C₈H₁₇S* + NH₃", "sort": "condensation of its S–H with the face's N–H group", "lengths_at_its_top_Å": {"S–H, parting": 2.28, "H–N, forming": 1.03, "Si–S, forming": 2.82}, "reaction_energy_with_the_by_product_in_the_gas_eV": {"r²SCAN+rVV10": -0.42, "rev-vdW-DF2": -0.42, "optB88-vdW": -0.61, "HSE06-D3(BJ)": -0.62, "ωB97M-V": -0.49, "spread": "0.20 eV (48%)"}, "desorption_barrier_of_the_by_product_eV": {"r²SCAN+rVV10": 0.53, "rev-vdW-DF2": 0.5, "optB88-vdW": 0.55, "HSE06-D3(BJ)": 0.54, "ωB97M-V": 0.53, "spread": "0.05 eV (9%)"}, "vibrations": "calculated", "log10_prefactor_per_second_at_250_C": 11.8}, "other_reactions": [{"equation": "OctSH → C₈H₁₇S* + H*, by S–H scission, opening one of the face's Si–N bonds", "notes_on_the_results": {"doubts": ["At 250 °C its product mostly falls back."]}}]}}, "inhibitor_layers": {"W(110)": {"form": "a layer of C₈H₁₇S from OctSH, held by S–W bonds (OctSH → C₈H₁₇S* + ½ H₂)", "molecules_in_the_cell": 9, "molecules_per_nm2": 6.1, "height_Å": 13.2, "bonds_to_the_face": {"S–W": {"for_each_molecule": 3.0, "mean_Å": 2.59}}, "share_of_the_face_hidden_from_above": 0.99, "widest_opening_from_above_Å": 0.2, "widest_opening_with_one_missing_Å": 2.8, "energy_of_adding_the_first_eV": {"r²SCAN+rVV10": -3.28, "rev-vdW-DF2": -2.97, "optB88-vdW": -3.04, "spread": "0.31 eV (9%)"}, "loss_by_heat": {"equation": "C₈H₁₇S* → C₈H₁₇* + S*", "doubts": ["Some of these results are doubtful; see the notes after them."], "reaction_energy_eV": {"r²SCAN+rVV10": 0.29, "rev-vdW-DF2": 0.25, "optB88-vdW": 0.24, "spread": "0.05 eV (17%)"}, "vibrations": "calculated and estimated", "log10_rate_of_crossing_its_top_per_molecule_per_second": {"r²SCAN+rVV10": [5.0, 6.6, 7.6], "rev-vdW-DF2": [6.0, 7.4, 8.3], "optB88-vdW": [6.1, 7.4, 8.3], "spread": [1.1, 0.8, 0.7]}, "notes_on_the_results": {"doubts": ["By r²SCAN+rVV10 at 250 °C its product mostly falls back, so its rate of crossing is an upper limit on its decomposing by this path.", "In C₈H₁₇S* → C₈H₁₇* + S* nothing was followed to the gas. Its products lie where the path ended, which may be far above their lowest places. So the molecule may decompose nearly as fast as it crosses that top."]}}, "loss_by_H₂O": {"equation": "C₈H₁₇S* + H₂O → OctSH + OH*", "doubts": ["Some of these results are doubtful; see the notes after them."], "note": "In r²SCAN+rVV10 its top is crossed far faster than this, and the rate is set by the escape of what leaves.", "reaction_energy_with_the_by_product_adsorbed_eV": {"r²SCAN+rVV10": 0.93, "rev-vdW-DF2": 0.91, "optB88-vdW": 0.82, "spread": "0.11 eV (12%)"}, "reaction_energy_with_the_by_product_in_the_gas_eV": {"r²SCAN+rVV10": 2.23, "rev-vdW-DF2": 2.22, "optB88-vdW": 2.66, "spread": "0.44 eV (20%)"}, "the_same_with_the_product_settled_to_a_lower_form_which_the_rates_do_not_use_eV": {"r²SCAN+rVV10": 2.09, "rev-vdW-DF2": 1.94, "optB88-vdW": 2.37, "spread": "0.43 eV (21%)"}, "vibrations": "calculated", "notes_on_the_results": {"doubts": ["A stretch of its way has no located saddle, and a higher one may lie there.", "This is of H₂O's binding. No bound state of the whole molecule was found."]}}}, "Si₃N₄": {"form": "a layer of C₈H₁₇S from OctSH, held by S–Si bonds, in place of some of the face's NH₂ (OctSH + NH₂* → C₈H₁₇S* + NH₃)", "molecules_in_the_cell": 4, "molecules_per_nm2": 3.4, "height_Å": 8.1, "bonds_to_the_face": {"S–Si": {"for_each_molecule": 1.0, "mean_Å": 2.15}}, "share_of_the_face_hidden_from_above": 0.98, "widest_opening_from_above_Å": 0.9, "widest_opening_with_one_missing_Å": 1.9, "face's_protons_left_in_the_cell": {"N–H": 7}, "energy_of_adding_the_first_eV": {"r²SCAN+rVV10": -0.71, "rev-vdW-DF2": -0.7, "optB88-vdW": -0.92, "HSE06-D3(BJ)": -0.94, "ωB97M-V": -0.79, "spread": "0.24 eV (34%)"}, "notes_on_the_results": {"doubts": ["By r²SCAN+rVV10 this form wouldn't be taken up in 100 s at 100 Pa and then stay for a second, between 100 and 300 °C, so the layer may not form."]}}}, "precursor_on_a_full_layer": {"W(110)": {"note": "These take the layer as given, though r²SCAN+rVV10 doesn't show it to stay at 150 or 250 or 350 °C.", "cell": "1.48 nm², with 318 atoms in the slab and its layer, 2×2 k-points and a cutoff of 510 eV", "not_searched": ["The clean face's reaction HfCp(NMe₂)₃ → Hf(NMe₂)₃* + C₅H₅* wasn't searched here."], "whole_molecule": {"held_by": "no bond or hydrogen bond, going by distances", "shortest_distances_Å": {"its H to an inhibitor's C": 2.7}, "height_of_its_Hf_above_the_undisturbed_layer's_highest_heavy_atom_Å": 4.3, "bader_charge_of_the_bound_molecule_e": 0.01, "binding_energy_eV": {"r²SCAN+rVV10": -0.5, "rev-vdW-DF2": -0.44, "optB88-vdW": -0.7, "spread": "0.26 eV (52%)"}, "vibrations": "estimated", "desorption": {"log10_rate_constant_per_second": {"r²SCAN+rVV10": ["at once", "at once", "at once"], "rev-vdW-DF2": ["at once", "at once", "at once"], "optB88-vdW": [12.1, "at once", "at once"]}}}}, "Si₃N₄": "It wasn't calculated, since this layer isn't shown to stay at any of these temperatures, by any of the methods."}, "precursor_on_a_layer_with_one_molecule_missing": {"W(110)": {"note": "These take the layer as given, though r²SCAN+rVV10 doesn't show it to stay at 150 or 250 or 350 °C.", "cell": "1.48 nm², with 292 atoms in the slab and its layer, 2×2 k-points and a cutoff of 510 eV", "not_searched": ["The clean face's reaction HfCp(NMe₂)₃ → Hf(NMe₂)₃* + C₅H₅* wasn't searched here."], "whole_molecule": {"held_by": "no bond or hydrogen bond, going by distances", "shortest_distances_Å": {"its N to an inhibitor's H": 2.71}, "height_of_its_Hf_above_the_undisturbed_layer's_highest_heavy_atom_Å": 3.5, "bader_charge_of_the_bound_molecule_e": 0.0, "binding_energy_eV": {"r²SCAN+rVV10": -0.6, "rev-vdW-DF2": -0.54, "optB88-vdW": -0.81, "spread": "0.27 eV (45%)"}, "vibrations": "estimated", "desorption": {"log10_rate_constant_per_second": {"r²SCAN+rVV10": ["at once", "at once", "at once"], "rev-vdW-DF2": ["at once", "at once", "at once"], "optB88-vdW": [10.8, 12.4, "at once"]}}}}, "Si₃N₄": "It wasn't calculated, since this layer isn't shown to stay at any of these temperatures, by any of the methods."}, "comparison": {"about": "These are calculated steps on ideal slabs, and no forecast of whether or where a film grows, even where the methods agree. A rule that we built on such steps called 22 of 50 published cases of selective deposition rightly (44%), where always saying “no selectivity” gets 25. What follows comes from the same states as the rates above. The precursor's uptake is how often an empty site gains it for at least a second. Where the bound molecule stays that long, every collision is assumed to count, less any that a calculated saddle before that state turns back. Otherwise it's the collisions times the chance of its likeliest reaction that leaves its central atom there. It has a range where a product can fall back or carry that atom off, or where the whole molecule, if it ignored its neighbours, would fill most sites but leaves within a second, as the further step that uses that state up takes a second or no time. Where r²SCAN+rVV10 has a by-product leave within that second, its calculated exit is the further step, and gives no range. By our own criterion the inhibitor stays where a lone molecule takes the layer's form within 100 s at 100 Pa, and then can't return to the gas within a second. A form that loses an H to a metal, or an acidic one to a bare metallic nitride's N or a metal's adsorbed O (whose hop to the metal is assumed), stays instead unless it's over 0.2 eV uphill in free energy, with that H adsorbed or gone as H₂ at 0.1 Pa, and always where we lack the H's energy. The layer is then taken to be complete, unless heat removes one of its molecules, or takes one over the top of a scission on a metal (other than a β hydrogen's), within a second, which may only thin it, and the precursor then has no rate. Nor has it where a form that wouldn't last crosses such a top, or loses one of two fragments other than H, sooner than it returns to the gas. Otherwise, where no form stays the surface is taken to be clean, though a few molecules may still break there, and where only another form does, whose layer wasn't calculated, the precursor has no rate. A layer is full by our own cut-off on what a further molecule gains, and a missing molecule's site is as it was before the inhibitor came. Further bonds, cross-links and reactions of a molecule's leftover ligands are left out, and only a few sorts of loss were searched. A form that has given off a by-product is assumed not to return, though on a hydroxylated oxide it might, by taking a neighbouring OH's proton.", "the_inhibitor's_fate": {"W(110)": {"r²SCAN+rVV10": ["thins or decomposes", "thins or decomposes", "thins or decomposes"], "rev-vdW-DF2": ["thins or decomposes", "thins or decomposes", "thins or decomposes"], "optB88-vdW": ["thins or decomposes", "thins or decomposes", "thins or decomposes"]}, "Si₃N₄": {"r²SCAN+rVV10": ["reacts too slowly to stay", "reacts too slowly to stay", "reacts too slowly to stay"], "rev-vdW-DF2": ["reacts too slowly to stay", "reacts too slowly to stay", "reacts too slowly to stay"], "optB88-vdW": ["reacts too slowly to stay", "reacts too slowly to stay", "reacts too slowly to stay"], "HSE06-D3(BJ)": ["reacts too slowly to stay", "reacts too slowly to stay", "reacts too slowly to stay"], "ωB97M-V": ["reacts too slowly to stay", "reacts too slowly to stay", "reacts too slowly to stay"]}}, "log10_of_the_precursor's_uptake_on_W(110)_over_that_on_Si₃N₄": {"without the inhibitor": {"r²SCAN+rVV10": [2.6, 3.7, 4.4], "rev-vdW-DF2": [4.7, 5.4, 5.8], "optB88-vdW": [1.1, 2.4, 3.3], "spread": [3.6, 3.0, 2.5]}}, "at_250_C": {"the inhibitor": "By r²SCAN+rVV10, on W(110) the inhibitor thins or decomposes, and on Si₃N₄ it reacts too slowly to stay. On W(110) heat breaks up a better-held molecule of the layer in very roughly 10^-7 s (C₈H₁₇S* → C₈H₁₇* + S*, +0.3 eV), though its fragments may rejoin. What that leaves can differ from the calculated gap. On Si₃N₄ the inhibitor would react in about 10^4.3 s, so a longer dose or a slightly lower barrier would leave some of it.", "without the inhibitor": "By r²SCAN+rVV10, on W(110) the precursor binds by 4.5 eV and stays, and is assumed to be taken up at every collision, which is an upper limit, as any barrier on its way in is left out. On W(110) its bound state already has a bond far longer than in the gas, and so is partly reacted. On Si₃N₄ the precursor is taken up by reacting (N–H* + HfCp(NMe₂)₃ → N–Hf(C₅H₅)(NMe₂)₂* + HNMe₂), at about 10^0 s⁻¹. On Si₃N₄ a reaction whose path wasn't found could be faster. Its calculated uptake is at least tenfold faster on W(110) by all 3 methods. It's over 1 s⁻¹ on both by r²SCAN+rVV10 and optB88-vdW."}}, "run_times": {"about": "Measured hours of all the calculations that this pair draws on, most of which other records share. A card is a GPU.", "programs": ["dft", "dft", "PET-MAD-S 1.6.0", "dft-python", "simple-dftd3 1.7"], "r²SCAN+rVV10": {"core_hours": 3302.56, "card_hours": 0.26}, "rev-vdW-DF2": {"core_hours": 408.85}, "optB88-vdW": {"core_hours": 402.62}, "HSE06-D3(BJ)": {"core_hours": 50.72, "card_hours": 0.06}, "ωB97M-V": {"core_hours": 129.15, "card_hours": 0.11}, "searches, and other runs": {"core_hours": 1279.49, "card_hours": 0.31}}}